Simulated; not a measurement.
{"formula": "NiSO4·H2O", "space_group": "C2/c", "property": "the elastic constants, and the bulk, shear and Young's moduli", "method": {"name": "small strains, starting from the crystal as relaxed in vdW-DF3-opt2", "program": "VASP 6.6.1", "run_in": "vdW-DF3-opt2", "as_run": ["VASP strained the relaxed crystal, in vdW-DF3-opt2."], "by_quantity": ["bulk modulus: vdW-DF3-opt2, Hill's mean"], "in_general": "The cell is strained slightly along each independent direction, its atoms are relaxed, and the elastic constants are read from the stresses, in the ground state's own method and magnetic order. The moduli are Hill's means for a dense polycrystal at 0 K. They say how a perfect crystal gives at first, and nothing of when it yields or breaks. Our DFT code, VASP or ABINIT gives the forces and stresses, and our own scripts fit the constants to them. Outside our DFT code they also relax the atoms, and they correct VASP's stress for its cutoff."}, "notes": ["VASP strained the relaxed crystal, in vdW-DF3-opt2."], "values": {"bulk_modulus_in_GPa": 72, "shear_modulus_in_GPa": 33, "Young's_modulus_in_GPa": 87}, "structure": {"cell": {"a": 6.751, "b": 7.652, "c": 7.382, "beta": 117.26}, "sites": [["Ni", "4c", 0.25, 0.25, 0], ["H", "8f", 0.0892, 0.0451, 0.703], ["S", "4e", 0, 0.4095, 0.25], ["O", "4e", 0, 0.8781, 0.25], ["O", "8f", 0.0106, 0.2999, 0.0892], ["O", "8f", 0.2043, 0.4759, 0.8403]], "relaxed_in": "vdW-DF3-opt2", "starting_structure": "a measured one from the Crystallography Open Database"}, "notes_on_the_results": {"notes": ["Elastic constants in GPa (atoms relaxed under strains of about 1%, x along a and y in the plane of a and b): C₁₁ = 177, C₁₂ = 73.1, C₁₃ = 44.3, C₂₂ = 102, C₂₃ = 39.0, C₃₃ = 101, C₄₄ = 37.9, C₅₅ = 43.3, C₆₆ = 22.6, C₁₅ = −29.0, C₂₅ = −8.0, C₃₅ = −7.7, C₄₆ = 5.7.", "A polycrystal, by Hill's mean: bulk modulus 71.9 GPa, shear modulus 33.4 GPa, Young's modulus 86.7 GPa, Poisson's ratio 0.30."]}, "run_times": {"this_calculation": ["The learned potential PET-OMat, finite-difference Hessian to precondition DFT's relaxation, 9 runs (18 atoms): 12 to 15 s each on 4 vCPUs, summing to 1.9 min.", "VASP, vdW-DF3-opt2 relaxation in a fixed cell for the elastic constants, 9 runs (18 atoms, 128 k-points, spin-polarised): from 4.7 min (2 steps) to 14 min (5 steps) on 32 vCPUs, summing to 84 min.", "Together these used 45 vCPU-hours."]}}